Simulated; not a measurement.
{"formula": "CsSb2F7", "space_group": "C2/c", "property": "infrared spectrum", "method": {"name": "r²SCAN, from the harmonic vibrations at Γ and the Born charges", "program": "dft", "known_error": "In our tests of r²SCAN on 200 measured infrared and Raman lines of 41 crystals, half of the frequencies were within 1.6% and nine in ten within 7%, soft ones worst, but no intensity was compared with a measurement."}, "notes": ["By symmetry, the optical modes are 13Ag + 14Bg, seen in Raman spectra alone; and 15Au + 15Bu, seen in infrared spectra alone.", "Only a few kinds of bond are examined in naming a mode's motion, so it may also stretch others.", "The lines are at their harmonic, transverse frequencies. Stability away from Γ wasn't calculated. Intensities are areas, averaged over directions and for a mole of the formula as it's written. A relative one has the largest as 100, and is null where symmetry forbids the line. Brackets give the direction of the field that is absorbed. Only the main shares of the kinetic energy are given.", "The values leave out spin–orbit coupling.", "The remaining notes are on the crystal's structure and ground state.", "The gap of a halide in r²SCAN is typically 25 to 35% too narrow, by our tests."], "caution": "Some of these results are doubtful; see the notes after them.", "values": {"infrared_active_lines": 30, "strongest_line_cm-1": 516, "its_intensity_km_per_mol": 415, "total_intensity_km_per_mol": 2728, "highest_polar_longitudinal_frequency_cm-1": 570, "lines": [{"frequency_cm-1": 42, "symmetry": "Au (∥ b)", "relative_intensity": 2, "raman_active": false, "kinetic_energy": "Cs 79%"}, {"frequency_cm-1": 43, "symmetry": "Bu (⊥ b)", "relative_intensity": 2, "raman_active": false, "kinetic_energy": "F 60%, Cs 27%"}, {"frequency_cm-1": 45, "symmetry": "Bg", "relative_intensity": null, "raman_active": true, "kinetic_energy": "Sb 54%, F 46%", "motion": "turns Sb₂F₇ groups"}, {"frequency_cm-1": 53, "symmetry": "Ag", "relative_intensity": null, "raman_active": true, "kinetic_energy": "Sb 53%, F 47%", "motion": "turns Sb₂F₇ groups"}, {"frequency_cm-1": 54, "symmetry": "Au (∥ b)", "relative_intensity": 0, "raman_active": false, "kinetic_energy": "Cs 71%, F 17%"}, {"frequency_cm-1": 57, "symmetry": "Bu (⊥ b)", "relative_intensity": 3, "raman_active": false, "kinetic_energy": "Cs 92%"}, {"frequency_cm-1": 59, "symmetry": "Au (∥ b)", "relative_intensity": 1, "raman_active": false, "kinetic_energy": "Cs 91%"}, {"frequency_cm-1": 63, "symmetry": "Bg", "relative_intensity": null, "raman_active": true, "kinetic_energy": "F 52%, Sb 48%", "motion": "shifts Sb₂F₇ groups"}, {"frequency_cm-1": 66, "symmetry": "Bu (⊥ b)", "relative_intensity": 7, "raman_active": false, "kinetic_energy": "Cs 47%, F 45%"}, {"frequency_cm-1": 68, "symmetry": "Ag", "relative_intensity": null, "raman_active": true, "kinetic_energy": "F 85%", "motion": "bends Sb₂F₇ groups"}, {"frequency_cm-1": 68, "symmetry": "Bg", "relative_intensity": null, "raman_active": true, "kinetic_energy": "Sb 72%, F 28%", "motion": "shifts Sb₂F₇ groups"}, {"frequency_cm-1": 72, "symmetry": "Ag", "relative_intensity": null, "raman_active": true, "kinetic_energy": "F 59%, Sb 41%", "motion": "bends Sb₂F₇ groups"}, {"frequency_cm-1": 77, "symmetry": "Bu (⊥ b)", "relative_intensity": 9, "raman_active": false, "kinetic_energy": "Cs 54%, F 39%"}, {"frequency_cm-1": 81, "symmetry": "Bu (⊥ b)", "relative_intensity": 2, "raman_active": false, "kinetic_energy": "F 53%, Sb 30%, Cs 17%", "motion": "turns Sb₂F₇ groups"}, {"frequency_cm-1": 83, "symmetry": "Au (∥ b)", "relative_intensity": 0, "raman_active": false, "kinetic_energy": "F 48%, Sb 44%", "motion": "bends Sb₂F₇ groups"}, {"frequency_cm-1": 92, "symmetry": "Au (∥ b)", "relative_intensity": 2, "raman_active": false, "kinetic_energy": "Sb 43%, F 34%, Cs 23%", "motion": "turns Sb₂F₇ groups"}, {"frequency_cm-1": 96, "symmetry": "Bg", "relative_intensity": null, "raman_active": true, "kinetic_energy": "F 68%, Sb 32%", "motion": "bends Sb₂F₇ groups"}, {"frequency_cm-1": 100, "symmetry": "Ag", "relative_intensity": null, "raman_active": true, "kinetic_energy": "Sb 58%, F 42%", "motion": "shifts Sb₂F₇ groups"}, {"frequency_cm-1": 107, "symmetry": "Bu (⊥ b)", "relative_intensity": 2, "raman_active": false, "kinetic_energy": "F 65%, Sb 30%", "motion": "bends Sb₂F₇ groups"}, {"frequency_cm-1": 120, "symmetry": "Bg", "relative_intensity": null, "raman_active": true, "kinetic_energy": "F 83%, Sb 17%", "motion": "turns Sb₂F₇ groups"}, {"frequency_cm-1": 123, "symmetry": "Au (∥ b)", "relative_intensity": 0, "raman_active": false, "kinetic_energy": "F 97%", "motion": "bends Sb₂F₇ groups"}, {"frequency_cm-1": 127, "symmetry": "Bu (⊥ b)", "relative_intensity": 2, "raman_active": false, "kinetic_energy": "F 75%, Sb 23%", "motion": "bends Sb₂F₇ groups"}, {"frequency_cm-1": 130, "symmetry": "Ag", "relative_intensity": null, "raman_active": true, "kinetic_energy": "F 68%, Sb 32%", "motion": "bends Sb₂F₇ groups"}, {"frequency_cm-1": 141, "symmetry": "Au (∥ b)", "relative_intensity": 11, "raman_active": false, "kinetic_energy": "F 72%, Sb 28%", "motion": "bends Sb₂F₇ groups"}, {"frequency_cm-1": 146, "symmetry": "Ag", "relative_intensity": null, "raman_active": true, "kinetic_energy": "F 94%", "motion": "bends Sb₂F₇ groups"}, {"frequency_cm-1": 153, "symmetry": "Bu (⊥ b)", "relative_intensity": 7, "raman_active": false, "kinetic_energy": "F 93%", "motion": "bends Sb₂F₇ groups"}, {"frequency_cm-1": 162, "symmetry": "Bg", "relative_intensity": null, "raman_active": true, "kinetic_energy": "F 87%", "motion": "bends Sb₂F₇ groups"}, {"frequency_cm-1": 173, "symmetry": "Au (∥ b)", "relative_intensity": 1, "raman_active": false, "kinetic_energy": "F 69%, Sb 31%", "motion": "bends Sb₂F₇ groups"}, {"frequency_cm-1": 200, "symmetry": "Bg", "relative_intensity": null, "raman_active": true, "kinetic_energy": "F 91%", "motion": "bends Sb₂F₇ groups"}, {"frequency_cm-1": 211, "symmetry": "Au (∥ b)", "relative_intensity": 41, "raman_active": false, "kinetic_energy": "F 80%, Sb 20%", "motion": "bends Sb₂F₇ groups"}, {"frequency_cm-1": 219, "symmetry": "Ag", "relative_intensity": null, "raman_active": true, "kinetic_energy": "F 75%, Sb 25%", "motion": "bends Sb₂F₇ groups"}, {"frequency_cm-1": 225, "symmetry": "Bu (⊥ b)", "relative_intensity": 95, "raman_active": false, "kinetic_energy": "F 82%, Sb 18%", "motion": "bends Sb₂F₇ groups"}, {"frequency_cm-1": 236, "symmetry": "Bg", "relative_intensity": null, "raman_active": true, "kinetic_energy": "F 93%", "motion": "stretches Sb–F antisymmetrically"}, {"frequency_cm-1": 239, "symmetry": "Bg", "relative_intensity": null, "raman_active": true, "kinetic_energy": "F 98%", "motion": "bends Sb₂F₇ groups"}, {"frequency_cm-1": 243, "symmetry": "Ag", "relative_intensity": null, "raman_active": true, "kinetic_energy": "F 84%, Sb 16%", "motion": "bends Sb₂F₇ groups"}, {"frequency_cm-1": 248, "symmetry": "Bu (⊥ b)", "relative_intensity": 60, "raman_active": false, "kinetic_energy": "F 76%, Sb 23%", "motion": "bends Sb₂F₇ groups"}, {"frequency_cm-1": 257, "symmetry": "Bu (⊥ b)", "relative_intensity": 10, "raman_active": false, "kinetic_energy": "F 91%", "motion": "bends Sb₂F₇ groups"}, {"frequency_cm-1": 263, "symmetry": "Au (∥ b)", "relative_intensity": 0, "raman_active": false, "kinetic_energy": "F 91%", "motion": "bends Sb₂F₇ groups"}, {"frequency_cm-1": 275, "symmetry": "Bg", "relative_intensity": null, "raman_active": true, "kinetic_energy": "F 88%", "motion": "bends Sb₂F₇ groups"}, {"frequency_cm-1": 281, "symmetry": "Au (∥ b)", "relative_intensity": 0, "raman_active": false, "kinetic_energy": "F 94%", "motion": "bends Sb₂F₇ groups"}, {"frequency_cm-1": 283, "symmetry": "Ag", "relative_intensity": null, "raman_active": true, "kinetic_energy": "F 96%", "motion": "bends Sb₂F₇ groups"}, {"frequency_cm-1": 290, "symmetry": "Au (∥ b)", "relative_intensity": 13, "raman_active": false, "kinetic_energy": "F 97%"}, {"frequency_cm-1": 302, "symmetry": "Ag", "relative_intensity": null, "raman_active": true, "kinetic_energy": "F 93%", "motion": "bends Sb₂F₇ groups"}, {"frequency_cm-1": 324, "symmetry": "Bg", "relative_intensity": null, "raman_active": true, "kinetic_energy": "F 100%", "motion": "bends Sb₂F₇ groups"}, {"frequency_cm-1": 340, "symmetry": "Bu (⊥ b)", "relative_intensity": 29, "raman_active": false, "kinetic_energy": "F 99%"}, {"frequency_cm-1": 451, "symmetry": "Bu (⊥ b)", "relative_intensity": 72, "raman_active": false, "kinetic_energy": "F 93%", "motion": "stretches Sb–F antisymmetrically"}, {"frequency_cm-1": 451, "symmetry": "Au (∥ b)", "relative_intensity": 92, "raman_active": false, "kinetic_energy": "F 90%", "motion": "stretches Sb–F antisymmetrically"}, {"frequency_cm-1": 460, "symmetry": "Bg", "relative_intensity": null, "raman_active": true, "kinetic_energy": "F 90%", "motion": "stretches Sb–F antisymmetrically"}, {"frequency_cm-1": 466, "symmetry": "Ag", "relative_intensity": null, "raman_active": true, "kinetic_energy": "F 90%", "motion": "stretches Sb–F antisymmetrically"}, {"frequency_cm-1": 471, "symmetry": "Au (∥ b)", "relative_intensity": 59, "raman_active": false, "kinetic_energy": "F 87%", "motion": "stretches Sb–F antisymmetrically"}, {"frequency_cm-1": 473, "symmetry": "Bg", "relative_intensity": null, "raman_active": true, "kinetic_energy": "F 91%", "motion": "stretches Sb–F antisymmetrically"}, {"frequency_cm-1": 504, "symmetry": "Bu (⊥ b)", "relative_intensity": 34, "raman_active": false, "kinetic_energy": "F 86%", "motion": "stretches Sb–F antisymmetrically"}, {"frequency_cm-1": 514, "symmetry": "Ag", "relative_intensity": null, "raman_active": true, "kinetic_energy": "F 85%, Sb 15%", "motion": "stretches Sb–F antisymmetrically"}, {"frequency_cm-1": 516, "symmetry": "Bu (⊥ b)", "relative_intensity": 100, "raman_active": false, "kinetic_energy": "F 87%", "motion": "stretches Sb–F"}, {"frequency_cm-1": 552, "symmetry": "Ag", "relative_intensity": null, "raman_active": true, "kinetic_energy": "F 83%, Sb 17%", "motion": "stretches Sb–F"}, {"frequency_cm-1": 559, "symmetry": "Au (∥ b)", "relative_intensity": 0, "raman_active": false, "kinetic_energy": "F 87%", "motion": "stretches Sb–F symmetrically"}, {"frequency_cm-1": 561, "symmetry": "Bg", "relative_intensity": null, "raman_active": true, "kinetic_energy": "F 86%", "motion": "stretches Sb–F symmetrically"}]}, "structure": {"cell": {"a": 19.306, "b": 6.877, "c": 5.516, "beta": 90.44}, "sites": [["Cs", "4c", 0.25, 0.25, 0], ["Sb", "8f", 0.0814, 0.2324, 0.5332], ["F", "4e", 0, 0.9203, 0.25], ["F", "8f", 0.0814, 0.3799, 0.8369], ["F", "8f", 0.1316, 0.0198, 0.6961], ["F", "8f", 0.1777, 0.3317, 0.4955]], "relaxed_in": "r²SCAN", "starting_structure": "a measured one from the Crystallography Open Database"}, "ground_state": {"method": "r²SCAN", "program": "dft", "energy_above_hull_meV_per_atom": 0, "magnetic_order": "none"}, "notes_on_the_results": {"notes": ["The second strongest line, at 225 cm⁻¹, is 95% as strong as the strongest, so a small error could make them change places.", "The Born charges, as means over directions and each element's atoms, are 1.40 for Cs, 3.53 for Sb and −1.21 for F. A line's dipole needn't follow from the mean Born charges, since their principal values run from −2.40 to −0.61 for F."]}, "run_times": {"this_property": ["r²SCAN DFPT Γ-point phonons, permittivity and Born charges with their ground state (20 atoms, 24 k-points, further k-points of its own for the field's response): 48 s on 16 vCPUs (AMD EPYC)."]}}